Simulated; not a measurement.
{"material": "Zn0.67Mg0.33O with Y on 4.17% of the cation sites and compensating vacancies on 2.08% of the cation sites, stress-free", "series": ["Zn0.67Mg0.33O with 2 X on cation sites and 1 cation vacancy, in a cell of 48 formula units, stress-free: the element X changes", "Zn0.67Mg0.33O with 2n Y on cation sites and n cation vacancies, in a cell of 48 formula units, stress-free: the number n changes"], "method": "Plane-wave PAW DFT in our DFT code, with static nuclei, in a neutral periodic cell of 48 formula units, Zn29Mg16Y2O48. Structures were searched with the learned potential PET-MAD, which also proposed the steps, and relaxed on r²SCAN+rVV10's forces at the k-point (¼, ¼, ¼). Values in r²SCAN, PBEsol and LDA are each relaxed again in that functional, on its own lattice, and HSE06's are single points on the r²SCAN+rVV10 structures. Energies, gaps and charges are taken on four k-points that include Γ, after a search for lower electronic states, which also tries spin in the main method, and in the others if the gap is narrow. A gap is between the last filled and the first empty level there, a defect's included. The smooth cutoff is centred at 570 eV, or 510 eV in HSE06. The cell's size and c/a are free, and it keeps its hexagonal or cubic shape. The cations are in one fixed quasi-random arrangement. Coordinations are Hoppe's effective ones, with their weighted bond lengths. PET-MAD tried each compensating vacancy or guest anion on each site in turn, separately in each stress-free phase. The layered structure is the wurtzite's own cell, relaxed with each column's mean buckling held at zero, so it needn't be a minimum. Rock salt and zinc blende have a quasi-random arrangement of their own. Two cells' levels are lined up by the mean electrostatic potential at their O atoms. There is no vibrational, surface or interface energy.", "known_errors": ["The checks against measurements give mean differences, for r²SCAN+rVV10 unless another method is named. Our marks were set beforehand. A value's is in brackets, and changes between compositions or stresses have to be within 50% of their size, with 80% going the right way.", "The lattice constant a, against AlScN and GaScN films: 0.8% off on 13 values (mark 1%); the changes are 31% off; 9 of 9 go the right way. This met our marks.", "The ratio c/a, against AlScN, AlBN, GaScN and ZnMgO films: 0.9% off on 20 values (mark 1.5%); the changes are 33% off; 12 of 12 go the right way. This met our marks.", "The HSE06 gap, against AlScN, AlBN, AlYN and ZnMgO films: 12% off on 13 values (mark 10%); the changes are 39% off; 7 of 8 go the right way. This missed our marks.", "The dopant's share past which rock salt is lower than wurtzite, against where it first appears in films: 33% off on 4 values (mark 25%). This missed our marks. It's 49% against 35 to 40% in AlScN, 37% against 58% in ZnMgO, and 19% against 30% in AlCrN.", "Other dopants weren't checked, nor the effects of vacancies or strain.", "VASP's r²SCAN+rVV10 differs by 1% on 7 energies (of 339 meV per formula unit on average).", "In undoped crystals, on 33 energies (of 350 meV per formula unit on average), the differences from the RPA are 3% for r²SCAN+rVV10, 5% for r²SCAN, 9% for PBEsol, 6% for LDA and 4% for HSE06.", "A doped cell's stress-free phases are searched twice, the second time harder. So a lower form may remain.", "Another quasi-random arrangement of the dopants changed 36 energies between phases by 5% on average, and 27 meV per formula unit at most."], "energy_over_the_wurtzite_phase_meV_per_formula_unit": {"layered hexagonal (held flat)": {"r²SCAN+rVV10": 19.2, "r²SCAN": 29.4, "PBEsol": 30.5, "LDA": 24.8, "HSE06": 40.2, "methods_agree_on_the_sign": "yes"}, "rock salt": {"r²SCAN+rVV10": -11.2, "r²SCAN": 35.9, "PBEsol": 39.3, "LDA": 16.2, "HSE06": 83.6, "methods_agree_on_the_sign": "no"}, "zinc blende": {"r²SCAN+rVV10": 43.9, "r²SCAN": 44.5, "PBEsol": 40.1, "LDA": 39.7, "HSE06": 50.2, "methods_agree_on_the_sign": "yes"}}, "lowest_of_these": {"r²SCAN+rVV10": "rock salt", "r²SCAN": "wurtzite", "PBEsol": "wurtzite", "LDA": "wurtzite", "HSE06": "wurtzite"}, "changes": {"from": "ZnO with Mg on 33.3% of the cation sites, stress-free", "the layered hexagonal (held flat) phase's energy over the wurtzite phase's, in meV per formula unit": {"r²SCAN+rVV10": -23.0, "r²SCAN": -24.3, "PBEsol": -24.8, "LDA": -25.1, "HSE06": -27.2, "methods_agree_on_the_sign": "yes"}, "the rock salt phase's energy over the wurtzite phase's, in meV per formula unit": {"r²SCAN+rVV10": -26.7, "r²SCAN": -29.1, "PBEsol": -33.6, "LDA": -34.6, "HSE06": -33.0, "methods_agree_on_the_sign": "yes"}, "the zinc blende phase's energy over the wurtzite phase's, in meV per formula unit": {"r²SCAN+rVV10": 15.5, "r²SCAN": 15.7, "PBEsol": 15.5, "LDA": 15.9, "HSE06": 16.6, "methods_agree_on_the_sign": "yes"}, "the wurtzite phase's gap, in eV": {"r²SCAN+rVV10": -0.09, "r²SCAN": -0.11, "PBEsol": -0.1, "LDA": -0.07, "HSE06": -0.21, "methods_agree_on_the_sign": "yes"}, "the wurtzite phase's last filled and first empty levels, in eV": {"HSE06": [0.25, 0.05]}}, "phases": {"wurtzite": {"search": "PET-MAD relaxed 91 starts, of which 91 kept this phase, and r²SCAN+rVV10 refined 4.", "r²SCAN+rVV10": {"a_A": 3.284, "c_A": 5.08, "c_over_a": 1.547, "mean_u": 0.3967, "least_and_most_buckling_of_a_column_A": [0.05, 0.57], "volume_per_cation_site_A3": 23.73, "by_element": {"Zn": {"coordination": 4.0, "bond_A": 1.971, "bader_charge_e": 1.28}, "Mg": {"coordination": 4.0, "bond_A": 1.969, "bader_charge_e": 1.74}, "Y": {"coordination": 4.3, "bond_A": 2.172, "bader_charge_e": 2.17}, "O": {"coordination": 3.9, "bond_A": 1.976, "bader_charge_e": -1.44}}}, "r²SCAN": {"a_A": 3.292, "c_A": 5.103}, "PBEsol": {"a_A": 3.289, "c_A": 5.106}, "LDA": {"a_A": 3.249, "c_A": 5.042}, "gap_eV": {"r²SCAN+rVV10": 1.94, "r²SCAN": 1.96, "PBEsol": 1.38, "LDA": 1.52, "HSE06": 3.13}, "lowest_sites_found": [{"what": "cation vacancy", "bonded_sites": ["O", "O", "O", "O"], "nearest_dopant_A": 3.2}]}, "layered hexagonal (held flat)": {"r²SCAN+rVV10": {"a_A": 3.463, "c_A": 4.357, "c_over_a": 1.258, "mean_u": 0.5, "least_and_most_buckling_of_a_column_A": [0.0, 0.0], "volume_per_cation_site_A3": 22.63, "by_element": {"Zn": {"coordination": 4.6, "bond_A": 2.036, "bader_charge_e": 1.3}, "Mg": {"coordination": 4.7, "bond_A": 2.029, "bader_charge_e": 1.74}, "Y": {"coordination": 4.8, "bond_A": 2.178, "bader_charge_e": 2.16}, "O": {"coordination": 4.5, "bond_A": 2.039, "bader_charge_e": -1.46}}}, "r²SCAN": {"a_A": 3.471, "c_A": 4.372}, "PBEsol": {"a_A": 3.468, "c_A": 4.381}, "LDA": {"a_A": 3.429, "c_A": 4.32}, "gap_eV": {"r²SCAN+rVV10": 1.95, "r²SCAN": 1.99, "PBEsol": 1.42, "LDA": 1.52, "HSE06": 3.2}, "last_filled_and_first_empty_levels'_shifts_from_the_wurtzite_phase_eV": {"HSE06": [0.03, 0.09]}}, "rock salt": {"search": "PET-MAD relaxed 91 starts, of which 91 kept this phase, and r²SCAN+rVV10 refined 10.", "r²SCAN+rVV10": {"a_A": 4.265, "volume_per_cation_site_A3": 19.4, "by_element": {"Zn": {"coordination": 5.9, "bond_A": 2.127, "bader_charge_e": 1.32}, "Mg": {"coordination": 5.9, "bond_A": 2.108, "bader_charge_e": 1.75}, "Y": {"coordination": 6.0, "bond_A": 2.219, "bader_charge_e": 2.16}, "O": {"coordination": 5.8, "bond_A": 2.124, "bader_charge_e": -1.47}}}, "r²SCAN": {"a_A": 4.277}, "PBEsol": {"a_A": 4.277}, "LDA": {"a_A": 4.225}, "gap_eV": {"r²SCAN+rVV10": 2.34, "r²SCAN": 2.33, "PBEsol": 1.62, "LDA": 1.84, "HSE06": 3.53}, "last_filled_and_first_empty_levels'_shifts_from_the_wurtzite_phase_eV": {"HSE06": [0.14, 0.55]}, "lowest_sites_found": [{"what": "cation vacancy", "bonded_sites": ["O", "O", "O", "O", "O", "O"], "nearest_dopant_A": 3.0}]}, "zinc blende": {"search": "PET-MAD relaxed 91 starts, of which 91 kept this phase, and r²SCAN+rVV10 refined 17.", "r²SCAN+rVV10": {"a_A": 4.56, "volume_per_cation_site_A3": 23.7, "by_element": {"Zn": {"coordination": 4.0, "bond_A": 1.972, "bader_charge_e": 1.26}, "Mg": {"coordination": 4.0, "bond_A": 1.96, "bader_charge_e": 1.73}, "Y": {"coordination": 4.3, "bond_A": 2.179, "bader_charge_e": 2.17}, "O": {"coordination": 3.9, "bond_A": 1.972, "bader_charge_e": -1.43}}}, "r²SCAN": {"a_A": 4.573}, "PBEsol": {"a_A": 4.572}, "LDA": {"a_A": 4.516}, "gap_eV": {"r²SCAN+rVV10": 1.84, "r²SCAN": 1.84, "PBEsol": 1.27, "LDA": 1.4, "HSE06": 3.04}, "last_filled_and_first_empty_levels'_shifts_from_the_wurtzite_phase_eV": {"HSE06": [-0.04, -0.13]}, "lowest_sites_found": [{"what": "cation vacancy", "bonded_sites": ["O", "O", "O", "O"], "nearest_dopant_A": 3.2}]}}, "r²SCAN+rVV10_structure_of_the_wurtzite_phase": {"cell_A": [[9.853, 0.0, 0.0], [0.0, 11.377, 0.0], [0.0, 0.0, 10.161]], "fractional_positions": {"Zn": "0.9991 0.9990 0.0019; 0.1713 0.2428 0.0000; 0.9997 0.1618 0.2468; 0.0008 0.9958 0.4991; 0.1609 0.2556 0.4978; 0.0043 0.1605 0.7530; 0.1839 0.4142 0.7589; 0.1706 0.9214 0.2550; 0.0061 0.6802 0.7663; 0.1707 0.9216 0.7541; 0.3347 0.1680 0.2590; 0.4995 0.4174 0.2500; 0.4978 0.2529 0.5014; 0.3401 0.5018 0.0058; 0.4987 0.7505 0.0016; 0.5005 0.9167 0.2514; 0.4974 0.7494 0.5026; 0.4965 0.9163 0.7544; 0.8315 0.2518 0.0003; 0.6612 0.1658 0.2479; 0.6607 0.9973 0.5037; 0.8286 0.2323 0.4905; 0.6635 0.1648 0.7534; 0.6727 0.4953 0.0031; 0.8268 0.9202 0.2561; 0.6546 0.5045 0.4903; 0.8305 0.7500 0.5094; 0.6612 0.6712 0.7559; 0.8333 0.9210 0.7500", "Mg": "0.1667 0.4068 0.2436; 0.0019 0.4937 0.9747; 0.1748 0.7559 0.9987; 0.1644 0.7522 0.5099; 0.3347 0.0036 0.0030; 0.4988 0.2528 0.9992; 0.3337 0.0000 0.5015; 0.3339 0.1688 0.7459; 0.5005 0.4202 0.7512; 0.3392 0.6687 0.2568; 0.3223 0.4975 0.4979; 0.3344 0.6644 0.7507; 0.6666 0.0016 0.9990; 0.8348 0.4075 0.2672; 0.8274 0.7557 0.9952; 0.6602 0.6675 0.2483", "Y": "0.9986 0.6618 0.2414; 0.8503 0.4213 0.6958", "O": "0.9982 0.9934 0.1974; 0.1675 0.2398 0.1936; 0.0002 0.1608 0.4424; 0.1729 0.4095 0.4325; 0.0022 0.9963 0.6949; 0.1643 0.2511 0.6968; 0.9990 0.1658 0.9474; 0.1791 0.4101 0.9570; 0.9946 0.4804 0.1807; 0.1820 0.7561 0.1931; 0.9973 0.6868 0.4463; 0.1697 0.9167 0.4487; 0.0235 0.5130 0.7594; 0.1713 0.7546 0.7045; 0.0010 0.6733 0.9745; 0.1692 0.9212 0.9486; 0.3359 0.0028 0.1972; 0.4972 0.2520 0.1932; 0.3326 0.1656 0.4533; 0.4928 0.4176 0.4448; 0.3350 0.0027 0.6951; 0.5018 0.2540 0.6983; 0.3383 0.1655 0.9395; 0.5036 0.4183 0.9450; 0.3322 0.5037 0.2002; 0.4987 0.7510 0.1963; 0.3290 0.6673 0.4504; 0.4968 0.9147 0.4462; 0.3380 0.5010 0.6923; 0.4975 0.7517 0.6974; 0.3345 0.6665 0.9440; 0.4994 0.9173 0.9490; 0.6639 0.0007 0.1925; 0.8311 0.2459 0.1975; 0.6565 0.1611 0.4429; 0.8167 0.4051 0.4648; 0.6633 0.9983 0.6990; 0.8350 0.2310 0.6890; 0.6642 0.1673 0.9477; 0.8283 0.4115 0.9267; 0.6734 0.4987 0.2016; 0.8173 0.7569 0.1895; 0.6651 0.6704 0.4425; 0.8285 0.9179 0.4505; 0.6569 0.5101 0.6894; 0.8338 0.7496 0.7076; 0.6654 0.6646 0.9504; 0.8318 0.9202 0.9444"}}, "run_times": ["one phase's search with PET-MAD, and its r²SCAN+rVV10 relaxations in our DFT code, 6 runs (95 atoms): 209 to 1,247 s each on 8 vCPUs (AMD EPYC, Intel Xeon).", "one route's r²SCAN+rVV10 relaxations and elastic bands in our DFT code, with starts and steps from PET-MAD (95 atoms): 516 s on 8 vCPUs (Intel Xeon).", "r²SCAN+rVV10 single points in our DFT code, with a search for lower electronic states and Bader charges (95 atoms): 749 s on 8 vCPUs (Intel Xeon).", "the phases, bands and saddle relaxed again in r²SCAN, in our DFT code, with steps from PET-MAD (95 atoms): 892 s on 8 vCPUs (Intel Xeon).", "r²SCAN single points in our DFT code, with a search for lower electronic states (95 atoms): 629 s on 8 vCPUs (Intel Xeon).", "the phases, bands and saddle relaxed again in PBEsol, in our DFT code, with steps from PET-MAD (95 atoms): 368 s on 8 vCPUs (AMD EPYC).", "PBEsol single points in our DFT code, with a search for lower electronic states (95 atoms): 158 s on 8 vCPUs (Intel Xeon).", "the phases, bands and saddle relaxed again in LDA, in our DFT code, with steps from PET-MAD (95 atoms): 670 s on 8 vCPUs (Intel Xeon).", "LDA single points in our DFT code, with a search for lower electronic states (95 atoms): 162 s on 8 vCPUs (Intel Xeon).", "HSE06 single points in our DFT code, with a search for lower electronic states (95 atoms): 43 s on one H100."]}